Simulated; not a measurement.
{"formula": "SrLaMgTaO6", "space_group": "Pc", "property": "electric field gradients and quadrupole couplings", "method": {"name": "r²SCAN", "program": "dft", "known_error": "In our tests on 74 crystals, 83 quadrupole couplings of various elements lay typically 10% from the measured ones, and within 25% four times in five, though small ones can be far off."}, "notes": ["The gradients are for atoms at rest. Vzz is the tensor's principal value of largest size. A coupling is the size of eQVzz/h, for the isotope's tabulated quadrupole moment Q (Stone, IAEA, INDC(NDS)-0833, 2021). A site's number counts its element's sites in the structure's order.", "Spin–orbit coupling is left out, which can move the gradients at and beside Ta. In our tests it moved some heavy elements' by next to nothing, and Bi's in Bi₂Se₃ by over half.", "The remaining notes are on the crystal's structure and ground state.", "In a wide-gap oxide of Ti, V, Nb, Ta, Mo or W, the gap in r²SCAN is typically 0 to 15% below the measured edge of absorption, by our tests."], "caution": "Some of these results are doubtful; see the notes after them.", "values": {"sites": {"Sr": {"Vzz_1e21_V_per_m2": -4.47, "asymmetry": 0.48, "isotope": "87Sr", "quadrupole_coupling_size_MHz": 33.0, "highest_NQR_line_MHz": 5.39}, "La": {"Vzz_1e21_V_per_m2": -10.4, "asymmetry": 0.39, "Vzz_axis": "at 44° to its shortest bond (to O)", "isotope": "139La", "quadrupole_coupling_size_MHz": 51.9, "highest_NQR_line_MHz": 10.9}, "Mg": {"Vzz_1e21_V_per_m2": 0.111, "asymmetry": 0.19, "isotope": "25Mg", "quadrupole_coupling_size_MHz": 0.532, "highest_NQR_line_MHz": 0.159}, "Ta": {"Vzz_1e21_V_per_m2": -2.76, "asymmetry": 0.9, "isotope": "181Ta", "quadrupole_coupling_size_MHz": 211, "highest_NQR_line_MHz": 41.3}, "O1": {"Vzz_1e21_V_per_m2": 1.75, "asymmetry": 0.85, "isotope": "17O", "quadrupole_coupling_size_MHz": 1.08, "highest_NQR_line_MHz": 0.293}, "O2": {"Vzz_1e21_V_per_m2": 0.72, "asymmetry": 0.36, "isotope": "17O", "quadrupole_coupling_size_MHz": 0.446, "highest_NQR_line_MHz": 0.131}, "O3": {"Vzz_1e21_V_per_m2": 1.87, "asymmetry": 0.59, "isotope": "17O", "quadrupole_coupling_size_MHz": 1.16, "highest_NQR_line_MHz": 0.328}, "O4": {"Vzz_1e21_V_per_m2": 0.7, "asymmetry": 0.54, "isotope": "17O", "quadrupole_coupling_size_MHz": 0.432, "highest_NQR_line_MHz": 0.123}, "O5": {"Vzz_1e21_V_per_m2": 1.54, "asymmetry": 0.77, "isotope": "17O", "quadrupole_coupling_size_MHz": 0.954, "highest_NQR_line_MHz": 0.262}, "O6": {"Vzz_1e21_V_per_m2": 0.42, "asymmetry": 0.44, "isotope": "17O", "quadrupole_coupling_size_MHz": 0.261, "highest_NQR_line_MHz": 0.076}}}, "structure": {"cell": {"a": 5.629, "b": 5.666, "c": 9.751, "beta": 125.24}, "sites": [["Sr", "2a", 0, 0.2248, 0], ["La", "2a", 0.4856, 0.2854, 0.4982], ["Mg", "2a", 0.2448, 0.248, 0.7501], ["Ta", "2a", 0.7448, 0.247, 0.2497], ["O", "2a", 0.0004, 0.4804, 0.7882], ["O", "2a", 0.068, 0.0427, 0.2914], ["O", "2a", 0.4407, 0.4652, 0.2169], ["O", "2a", 0.5013, 0.0345, 0.7092], ["O", "2a", 0.5651, 0.2691, 0.0067], ["O", "2a", 0.9074, 0.2355, 0.4943]], "relaxed_in": "r²SCAN", "starting_structure": "a calculated one from the Materials Project"}, "ground_state": {"method": "r²SCAN", "program": "dft", "energy_above_hull_meV_per_atom": 0, "magnetic_order": "none"}, "notes_on_the_results": {"notes": ["Where the asymmetry is near 1, Vzz's sign and axis say little."]}, "run_times": {"this_property": ["r²SCAN single point with electric field gradients (20 atoms, 150 k-points): 14 s on 16 vCPUs (AMD EPYC)."]}}